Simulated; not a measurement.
{"formula": "Sr2RhTaO6", "space_group": "I4/m", "property": "point defect", "of": {"defect": "Ta vacancy"}, "method": {"name": "HSE06 supercell at one k-point, with the atoms held where r²SCAN left them after a search in PBEsol, and corrected for its size", "program": "VASP 6.6.1, with our DFT code for the band gap and the permittivities, and pydefect 0.10.1 for the correction", "known_error": "This sort of defect wasn't checked systematically, but donors' levels deeper than 0.1 eV were 0.3 eV from measured ones on average, and anion vacancies' 0.5 eV; it binds localised holes less deeply than our study in r²SCAN, by up to 2 eV in the widest gaps."}, "notes": ["Charges from +1 to −5 were calculated, in a supercell of 60 atoms whose images lie 9.7 Å apart. There, at one mean-value k-point, away from Γ, VASP relaxed 42 defect structures with PBEsol, and then, with r²SCAN, the best at each charge that the defect held. A relaxation stops, often at its first step in the second functional, once it is predicted to gain under 4 meV more in the first or 8 meV in the second, and that gain is counted. One that runs out of steps may have up to 50 meV left. The size correction (after Kumagai and Oba) uses a static permittivity of 18 to 21 by axis.", "In such a compound of Rh and Ta, HSE06's gap may be too wide as well as too narrow, and the levels' depths err with it.", "The remaining notes are on the crystal's structure and ground state.", "In our tests on compounds of Rh, Ir, Pd, Pt or Au with oxygen or a halogen, the gap in r²SCAN was typically 30 to 50% narrower than HSE06's, which may itself be too wide."], "caution": "Some of these results are doubtful; see the notes after them.", "values": {"host_band_gap_eV": 3.02, "stable_charges": null, "transition_levels": [{"charges": "0/-1", "above_valence_band_eV": null, "below_conduction_band_eV": null}, {"charges": "-1/-2", "above_valence_band_eV": null, "below_conduction_band_eV": null}, {"charges": "-2/-3", "above_valence_band_eV": null, "below_conduction_band_eV": null}, {"charges": "-3/-4", "above_valence_band_eV": null, "below_conduction_band_eV": null}, {"charges": "-4/-5", "above_valence_band_eV": 1.39, "below_conduction_band_eV": 1.63}]}, "structure": {"cell": {"a": 5.593, "c": 8.001}, "sites": [["Sr", "4d", 0, 0.5, 0.25], ["Rh", "2a", 0, 0, 0], ["Ta", "2b", 0, 0, 0.5], ["O", "4e", 0, 0, 0.2534], ["O", "8h", 0.2157, 0.2913, 0]], "relaxed_in": "r²SCAN", "starting_structure": "a calculated one, made by putting other elements into a structure from the Materials Project or the Crystallography Open Database and relaxing it with the learned potential PET-OMat"}, "ground_state": {"method": "r²SCAN", "program": "our DFT code", "energy_above_hull_meV_per_atom": 0, "magnetic_order": "none"}, "notes_on_the_results": {"notes": ["VASP then ran HSE06 on two of the defect's structures and on the perfect cell, with the atoms held. Those are the states that were stable in r²SCAN or might become so, and the hybrid hasn't tested any other charge. The valence-band top is the perfect cell's highest level, moved by r²SCAN's step from its k-point to the true top, and the gap of 3.0 eV is HSE06's by our DFT code. These values leave out spin–orbit coupling, which narrows the ground state's gap by 0.04 eV.", "As the Fermi level rises through the gap, the defect's charge seems to go from 0 to −1, then −2, then −3, then −4, then −5. (0/−1) isn't settled: at a charge of 0, a further hole may well be held like the one before it, but this method can't show by how much. (−1/−2) isn't settled: at a charge of −1, a further hole may well be held like the one before it, but this method can't show by how much. (−2/−3) isn't settled: at a charge of −2, a further hole may well be held like the one before it, but this method can't show by how much. (−3/−4) isn't settled: at a charge of −3, a further hole may well be held like the one before it, but this method can't show by how much. (−4/−5) lies 1.39 eV above the valence-band top and 1.63 eV below the conduction-band bottom. It isn't known whether the defect can turn positive.", "Counting from the valence-band top, the study from r²SCAN's energies, in the same gap, has (0/−1) not settled; (−1/−2) not settled; (−2/−3) not settled; (−3/−4) not settled; (−4/−5) at 1.62 eV. That study's energy at a charge of −4 isn't plain r²SCAN's, whose self-interaction tends to spread a carrier. The trapped hole's energy is taken from its orbital, as calculated in the same structure without that carrier. Not all of that study's levels are settled.", "At a charge of −5, its 6 nearest O (at first 1.97 Å away) move about 0.1 Å outwards. At a charge of −4, with one unpaired electron and 55% of the atoms' spin on one Rh, its 6 nearest O (at first 1.97 Å away) move about 0.1 Å outwards.", "At a charge of −4, HSE06 leaves a force of 0.9 eV/Å, net of any in the perfect cell, on an atom, so that state might gain up to some tenths of an eV by relaxing. With self-interaction taken out, the study in r²SCAN traps a hole 1.62 eV from the valence-band top, at a charge of −4. Methods can differ by half an eV or more on such a carrier, even on one structure.", "At a charge of −3 or above, the vacancy's holes can bond the anions around it in many ways. So further starting structures brought those anions together, or moved one towards the empty site. The most promising new structures, if any, were also relaxed in r²SCAN, and count where it finds them clearly lower. A still lower one isn't ruled out. At a charge of −5 the correction for the cell's size is 3.7 eV. It takes the charge as a point, and hasn't been tested here at so high a charge, so what rests on that state is less sure than usual.", "The study in r²SCAN has these doubts, which the hybrid hasn't tested. With the Fermi level at the valence-band top, Rh on Ta's site and a distant vacancy of Rh together cost 2.2 eV less, so there this vacancy may turn into such a pair.", "Another form of this crystal is 1 meV per atom lower, so this one may be unstable to a distortion that this supercell can't hold."]}, "run_times": {"this_property": ["Our DFT code, HSE06 single point with band energies (10 atoms, 4×4×4 k-mesh, bands at 3 k-points): 24 s on 16 vCPUs (AMD EPYC).", "Our DFT code, r²SCAN single point with band energies (10 atoms, 6×6×6 k-mesh, bands at 4 k-points): 12 s on 4 vCPUs (AMD EPYC).", "Our DFT code, r²SCAN DFPT Γ-point phonons, permittivity and Born charges with their ground state (10 atoms, 5×5×5 k-mesh, further k-points of its own for the field's response): 26 s on 16 vCPUs (AMD EPYC).", "pydefect, finite-size charge corrections, 56 runs: 2 to 3 s each on 4 vCPUs, summing to 2.0 min.", "Its runs, timed or not, include those on the perfect crystal, and the semilocal search for the defect's structures."]}}